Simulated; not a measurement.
{"formula": "YNiGe", "space_group": "Imm2", "property": "orbital make-up of the electronic states", "method": {"name": "r²SCAN, with Löwdin's projections of the states", "program": "our DFT code", "known_error": "In our tests on 61 crystals, our DFT code and VASP agreed within 0.05 eV on a centre and 1 point on a share nine times in ten, but another choice of orbitals often changes a share by 10 to 60% of itself, and typically moves a centre by 0.1 eV, or by 0.3 for an early metal's d and 0.7 for a metal's p."}, "notes": ["Our DFT code projects the states on free atoms' orbitals, made orthogonal by Löwdin's method, and our own script averages over energy, so counts and shares are approximate.", "A shell's centre is the mean energy of the middle 80% of its filled states, over all its element's atoms, and its marks are the means around their 10% and 90% points. Its count includes its share of the bonds, so a formally empty shell has one too.", "Energies are from the Fermi level, and states are counted down to −12 eV, or −17 for Y 4d, Ge 4s and Ge 4p. A shell may have gaps between its marks, so its centre is a mean and needn't be a level. Weight in a distant band can pull a mark far out, and the centre too.", "Densities of states are of both spins, and are converged to about 5%, except beside narrow peaks and in dips. Those at the Fermi level are averaged over about 0.1 eV, so beside a steep edge they take in its tail.", "The rest of the states lies in shells that aren't named, such as most elements' outer s, or in no orbital, as between the atoms. Most metals' empty p shells aren't projected on, so their neighbours' counts and shares take in part of that weight.", "The d shell of Y is wide enough to take in part of the neighbours' states, so its weight in the filled states and at the Fermi level can be too high."], "caution": "The crystal's structure or ground state is in some doubt; see the notes after the results.", "values": {"filled_shells": {"Y 4d": {"electrons_per_atom": 2.2, "centre_eV": -2.62, "lower_mark_eV": -7.4, "upper_mark_eV": -0.5}, "Ni 3d": {"electrons_per_atom": 8.9, "centre_eV": -1.81, "lower_mark_eV": -3.0, "upper_mark_eV": -0.9}, "Ge 4s": {"electrons_per_atom": 1.4, "centre_eV": -8.99, "lower_mark_eV": -10.0, "upper_mark_eV": -5.8}, "Ge 4p": {"electrons_per_atom": 3.2, "centre_eV": -2.9, "lower_mark_eV": -4.8, "upper_mark_eV": -0.7}}, "states_at_the_fermi_level_per_eV_per_atom": 0.42, "mean_states_per_eV_per_atom_in_ranges_from_the_fermi_level": {"−1.5 to 0 eV": 0.95, "−0.3 to 0 eV": 0.48, "0 to 0.3 eV": 0.37, "0 to 1.5 eV": 0.47}, "shares_at_the_fermi_level_percent": {"Ni 3d": 37, "Y 4d": 31, "Ge 4p": 25, "Ge 4s": 1, "the rest": 6}, "states_at_the_fermi_level_per_eV_per_atom_of_its_element": {"Y 4d": 0.39, "Ni 3d": 0.46, "Ge 4s": 0.014, "Ge 4p": 0.31}}, "structure": {"cell": {"a": 4.209, "b": 20.89, "c": 7.238}, "sites": [["Y", "2a", 0, 0, 0], ["Y", "2b", 0, 0.5, 0.0758], ["Y", "4d", 0, 0.1652, 0.0817], ["Y", "4d", 0, 0.3304, 0.0045], ["Ni", "4d", 0, 0.0716, 0.3712], ["Ni", "4d", 0, 0.2321, 0.7123], ["Ni", "4d", 0, 0.3952, 0.3729], ["Ge", "4d", 0, 0.0977, 0.7022], ["Ge", "4d", 0, 0.267, 0.3811], ["Ge", "4d", 0, 0.432, 0.7037]], "relaxed_in": "r²SCAN", "starting_structure": "a guess, made by putting other elements into another crystal's structure, and relaxing or resizing it with learned potentials"}, "ground_state": {"method": "r²SCAN", "program": "our DFT code", "energy_above_hull_meV_per_atom": 8, "magnetic_order": "none"}, "notes_on_the_results": {"notes": ["Within 1.5 eV of the Fermi level the density of states, per eV and atom and averaged over about 0.1 eV, is highest (2.33) at the lower end of that range. Within 1.5 eV of the Fermi level it is lowest (0.36) at +0.20 eV.", "The remaining notes are on the crystal's structure and ground state.", "The crystal lies 8 meV per atom above another structure of this formula, one from the Materials Project in space group Pnma."]}, "run_times": {"this_property": ["Our DFT code, r²SCAN single point with density of states (18 atoms, 9×9×9 k-mesh, 16×16×16 k-mesh for the density of states): 15 min on 16 vCPUs (Intel Xeon)."]}}